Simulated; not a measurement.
{"formula": "Ca2Pt6Sb", "space_group": "C2/m", "property": "Bader charges", "method": {"name": "r²SCAN, with Bader's analysis of the density", "program": "our DFT code", "known_error": "In our tests on over 100 crystals, our DFT code's and VASP's mean charges of an element differed by 0.01 e in the median, and by about 0.3 e at most, in perchlorates, where our DFT code's match a calculation with all the electrons."}, "notes": ["Sites are numbered by element in the order of the structure's list, and are given only where an element's atoms differ by 0.05 e or more.", "A Bader charge is not an oxidation state: in a salt it's usually smaller, and in an alloy it also counts how the atoms share the space.", "Our own script averages the atoms' charges, and gives any maximum of the density on a bond between two like atoms of a non-metal or metalloid to those atoms.", "Electrons between the atoms, as in an electride, count as an atom's unless the density has a maximum there.", "The values leave out spin–orbit coupling."], "values": {"mean_charges_e": {"Ca": 1.44, "Pt": -0.6, "Sb": 0.72}, "charges_of_unlike_sites_e": {"Pt1": -0.56, "Pt2": -0.62}, "mean_basin_volumes_Å3": {"Ca": 12.7, "Pt": 21.3, "Sb": 17.9}}, "structure": {"cell": {"a": 9.724, "b": 5.634, "c": 6.426, "beta": 103.63}, "sites": [["Ca", "4i", 0.3577, 0, 0.1469], ["Pt", "4i", 0.1172, 0, 0.6781], ["Pt", "8j", 0.1405, 0.2604, 0.3184], ["Sb", "2a", 0, 0, 0]], "relaxed_in": "r²SCAN", "starting_structure": "a calculated one from the Alexandria database"}, "ground_state": {"method": "r²SCAN", "program": "our DFT code", "energy_above_hull_meV_per_atom": 46, "magnetic_order": "none"}, "run_times": {"this_property": ["Our DFT code, r²SCAN single point with Bader charges (9 atoms, 540 k-points): 17 s on 16 vCPUs (AMD EPYC)."]}}